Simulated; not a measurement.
{"formula": "La2NiAl6Si4", "space_group": "R-3m", "property": "orbital make-up of the electronic states", "method": {"name": "r²SCAN, with Löwdin's projections of the states", "program": "our DFT code", "known_error": "In our tests on 61 crystals, our DFT code and VASP agreed within 0.05 eV on a centre and 1 point on a share nine times in ten, but another choice of orbitals often changes a share by 10 to 60% of itself, and typically moves a centre by 0.1 eV, or by 0.3 for an early metal's d and 0.7 for a metal's p."}, "notes": ["Our DFT code projects the states on free atoms' orbitals, made orthogonal by Löwdin's method, and our own script averages over energy, so counts and shares are approximate.", "A shell's centre is the mean energy of the middle 80% of its filled states, over all its element's atoms, and its marks are the means around their 10% and 90% points. Its count includes its share of the bonds, so a formally empty shell has one too.", "Energies are from the Fermi level, and states are counted down to −12 eV, or −17 for La 5d, Al 3p and Si 3p. A shell may have gaps between its marks, so its centre is a mean and needn't be a level. Weight in a distant band can pull a mark far out, and the centre too.", "Densities of states are of both spins, and are converged to about 5%, except beside narrow peaks and in dips. Those at the Fermi level are averaged over about 0.1 eV, so beside a steep edge they take in its tail.", "The rest of the states lies in shells that aren't named, such as most elements' outer s, or in no orbital, as between the atoms. Most metals' empty p shells aren't projected on, so their neighbours' counts and shares take in part of that weight.", "The d shell of La is wide enough to take in part of the neighbours' states, so its weight in the filled states and at the Fermi level can be too high.", "The f shell of La is empty in the free atom, so its count is mixed in from other states, and its weight in the filled states and at the Fermi level depends much on the projection."], "values": {"filled_shells": {"La 5d": {"electrons_per_atom": 2.2, "centre_eV": -2.71, "lower_mark_eV": -7.2, "upper_mark_eV": -0.6}, "La 4f": {"electrons_per_atom": 0.2, "centre_eV": -1.9, "lower_mark_eV": -5.1, "upper_mark_eV": -0.4}, "Ni 3d": {"electrons_per_atom": 8.9, "centre_eV": -2.38, "lower_mark_eV": -3.5, "upper_mark_eV": -1.5}, "Al 3p": {"electrons_per_atom": 2.0, "centre_eV": -4.11, "lower_mark_eV": -9.0, "upper_mark_eV": -1.2}, "Si 3p": {"electrons_per_atom": 3.1, "centre_eV": -3.03, "lower_mark_eV": -5.9, "upper_mark_eV": -1.2}}, "states_at_the_fermi_level_per_eV_per_atom": 0.22, "mean_states_per_eV_per_atom_in_ranges_from_the_fermi_level": {"−1.5 to 0 eV": 0.31, "−0.3 to 0 eV": 0.21, "0 to 0.3 eV": 0.26, "0 to 1.5 eV": 0.44}, "shares_at_the_fermi_level_percent": {"La 5d": 30, "Al 3p": 26, "Si 3p": 18, "Ni 3d": 5, "La 4f": 4, "the rest": 17}, "states_at_the_fermi_level_per_eV_per_atom_of_its_element": {"La 5d": 0.44, "La 4f": 0.058, "Ni 3d": 0.15, "Al 3p": 0.13, "Si 3p": 0.13}}, "structure": {"cell": {"a": 4.144, "c": 52.792}, "sites": [["La", "6c", 0, 0, 0.4314], ["Ni", "3a", 0, 0, 0], ["Al", "6c", 0, 0, 0.0453], ["Al", "6c", 0, 0, 0.1842], ["Al", "6c", 0, 0, 0.321], ["Si", "6c", 0, 0, 0.136], ["Si", "6c", 0, 0, 0.2709]], "relaxed_in": "r²SCAN", "starting_structure": "a calculated one, made by putting other elements into a structure from the Materials Project or the Crystallography Open Database and relaxing it with the learned potential PET-OMat"}, "ground_state": {"method": "r²SCAN", "program": "our DFT code", "energy_above_hull_meV_per_atom": 0, "magnetic_order": "none"}, "notes_on_the_results": {"notes": ["Within 1.5 eV of the Fermi level the density of states, per eV and atom and averaged over about 0.1 eV, is highest (0.85) at the upper end of that range. Within 1.5 eV of the Fermi level it is lowest (0.21) at −0.25 eV."]}, "run_times": {"this_property": ["Our DFT code, r²SCAN single point with density of states (13 atoms, 10×10×10 k-mesh, 18×18×18 k-mesh for the density of states): 60 s on 16 vCPUs (AMD EPYC)."]}}